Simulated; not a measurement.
{"formula": "CsSmZnTe3", "space_group": "Cmcm", "property": "phonon spectrum", "method": {"name": "harmonic phonons by finite displacements in r²SCAN+rVV10", "program": "Our DFT code for the forces and phonopy 4.13 for the interpolation, with our own scripts for the force constants and sums", "known_error": "In our tests of r²SCAN on insulators without moments, the highest optical frequency at Γ, without any longitudinal shift, was typically 1.3% from the measured one (91 crystals) and the entropy at 298 K 1.2% (62), with nine in ten within about 6 and 4%, but one soft polar mode was 30% too low."}, "notes": ["The force constants are from frozen waves at 6 distinct wavevectors, on a superlattice that is at least 8 Å across.", "The LO–TO splitting is from Born charges and ε∞ found by perturbation theory in our DFT code with r²SCAN.", "The optical frequencies at Γ are without the shift of the longitudinal modes.", "On a superlattice under 10 Å across the displacements may be off by 5% or more, since it has few of the long waves on which they rest.", "The sums over the modes are given whether or not the crystal survives to each temperature, and leave out anharmonicity and thermal expansion.", "The sums also lack the part of the 4f electrons that are held in the core.", "An instability between the calculated wavevectors could be missed, as could a weak one to a uniform strain.", "The Debye temperature is that of a Debye spectrum with the same mean frequency, and can lie far from the usual one, which rests on the sound waves.", "The dispersion's lines are in the reciprocal axes of the conventional cell, and run from Γ up to the wave that doubles the primitive cell. A point with * is interpolated, which is least sure for the lowest branches, and can make a real mode imaginary. At ζ = 0 the longitudinal modes have their shift for that direction. On a superlattice under 10 Å across, a low mode with * can be off by half or more, as one was in our test of HfVGe.", "Wavevectors q are in the reciprocal axes of the conventional cell. After ≡ comes the shortest equivalent one.", "Our tests of these vibrations against measurement had no crystal with a partly filled 4f shell in the core.", "The values leave out spin–orbit coupling.", "The remaining notes are on the crystal's structure and ground state.", "Sm is calculated as trivalent, with its 4f electrons held in the core, so their moment and levels are left out. Its PAW file is pslibrary's, regenerated with an added f projector that was set by agreement with VASP.", "Sm's empty 4f level may really lie below the conduction band, and narrow the gap.", "The gap in r²SCAN+rVV10 is typically 20 to 30% too narrow, by our tests.", "With spin–orbit coupling a gap in r²SCAN+rVV10 is usually too narrow, so it needn't be nearer the real one than the gap without.", "The ground state's values with spin–orbit coupling are our DFT code's without it, plus the changes that VASP finds in r²SCAN, since our DFT code can't add it with our PAW files that hold 4f electrons in the core."], "caution": "The crystal's structure or ground state is in some doubt; see the notes after the results.", "values": {"has_imaginary_modes": false, "highest_frequency_cm-1": 194, "optical_frequencies_at_gamma_cm-1": [25, 39, 42, 44, 46, 55, 59, 60, 61, 61, 61, 65, 66, 70, 93, 96, 100, 105, 105, 109, 115, 115, 116, 120, 122, 126, 138, 142, 146, 160, 181, 186, 186], "highest_longitudinal_frequency_at_gamma_cm-1": 194, "frequencies_at_zone_boundary_cm-1": {"q = (1, 0, 0) ≡ (0, 1, 0)": [14, 22, 24, 33, 38, 39, 43, 46, 47, 48, 55, 59, 62, 63, 67, 71, 74, 93, 97, 102, 105, 105, 109, 114, 115, 117, 121, 125, 127, 138, 142, 147, 160, 182, 186, 190], "q = (0, 0, 1/2)": [15, 15, 24, 24, 38, 38, 51, 51, 54, 54, 60, 60, 62, 62, 67, 67, 81, 81, 95, 95, 105, 105, 112, 112, 116, 116, 121, 121, 136, 136, 157, 157, 169, 169, 192, 192], "q = (1, 0, 1/2) ≡ (0, 1, 1/2)": [23, 23, 32, 32, 39, 39, 47, 47, 51, 51, 55, 55, 60, 60, 70, 70, 84, 84, 95, 95, 105, 105, 111, 111, 116, 116, 122, 122, 135, 135, 151, 151, 170, 170, 190, 190], "q = (1/2, 1/2, 0)": [36, 40, 41, 44, 50, 51, 52, 55, 55, 59, 62, 63, 66, 78, 80, 82, 87, 90, 98, 104, 107, 114, 116, 118, 119, 121, 125, 130, 133, 136, 139, 146, 154, 159, 179, 188], "q = (1/2, 1/2, 1/2)": [38, 38, 46, 46, 53, 53, 55, 55, 58, 58, 64, 64, 71, 71, 79, 79, 85, 85, 101, 101, 112, 112, 116, 116, 120, 120, 128, 128, 131, 131, 151, 151, 152, 152, 184, 184]}, "dispersion_cm-1": {"(ζ, 0, 0)": {"ζ = 0": [0, 0, 0, 25, 39, 42, 44, 46, 55, 59, 61, 61, 61, 61, 65, 66, 70, 93, 96, 100, 105, 109, 113, 115, 115, 120, 122, 126, 138, 142, 146, 155, 160, 181, 186, 186], "ζ = 1/2*": [36, 40, 42, 44, 49, 51, 52, 54, 55, 59, 63, 64, 65, 79, 80, 83, 86, 90, 97, 104, 107, 114, 117, 118, 119, 121, 125, 130, 133, 136, 139, 146, 154, 159, 179, 188], "ζ = 1": [14, 22, 24, 33, 38, 39, 43, 46, 47, 48, 55, 59, 62, 63, 67, 71, 74, 93, 97, 102, 105, 105, 109, 114, 115, 117, 121, 125, 127, 138, 142, 147, 160, 182, 186, 190]}, "(0, ζ, 0)": {"ζ = 0": [0, 0, 0, 25, 39, 42, 44, 46, 55, 59, 60, 61, 61, 61, 65, 66, 80, 93, 96, 100, 105, 105, 109, 115, 115, 117, 121, 122, 126, 138, 142, 150, 160, 186, 186, 186], "ζ = 1/2*": [10, 16, 21, 24, 39, 41, 43, 44, 52, 54, 58, 59, 62, 62, 66, 71, 76, 93, 97, 101, 105, 105, 109, 115, 115, 117, 121, 124, 127, 138, 142, 148, 160, 183, 186, 189], "ζ = 1": [14, 22, 24, 33, 38, 39, 43, 46, 47, 48, 55, 59, 62, 63, 67, 71, 74, 93, 97, 102, 105, 105, 109, 114, 115, 117, 121, 125, 127, 138, 142, 147, 160, 182, 186, 190]}, "(0, 0, ζ)": {"ζ = 0": [0, 0, 0, 25, 39, 42, 44, 46, 55, 59, 60, 61, 61, 61, 66, 70, 72, 93, 96, 100, 105, 105, 109, 115, 115, 117, 120, 122, 134, 138, 146, 160, 164, 181, 186, 194], "ζ = 1/4*": [7, 12, 19, 26, 33, 44, 47, 47, 54, 59, 60, 60, 61, 62, 66, 69, 74, 93, 94, 96, 105, 105, 110, 114, 115, 116, 121, 122, 135, 137, 150, 160, 164, 176, 189, 194], "ζ = 1/2": [15, 15, 24, 24, 38, 38, 51, 51, 54, 54, 60, 60, 62, 62, 67, 67, 81, 81, 95, 95, 105, 105, 112, 112, 116, 116, 121, 121, 136, 136, 157, 157, 169, 169, 192, 192]}}, "density_of_states": {"bin_width_cm-1": 10, "percent_of_modes": [0, 1, 3, 6, 8, 12, 10, 6, 4, 4, 7, 8, 10, 5, 3, 5, 2, 1, 5, 0]}, "mean_frequency_cm-1": 95, "mean_frequency_by_element_cm-1": {"Cs": 54, "Sm": 96, "Zn": 123, "Te": 98}, "debye_temperature_of_the_mean_frequency_K": 181, "widest_gap_cm-1": 0, "zero_point_energy_meV_per_atom": 17.6, "vibrational_free_energy_meV_per_atom": {"50 K": 16, "100 K": 7, "200 K": -25, "298 K": -69, "600 K": -249, "1000 K": -548}, "vibrational_entropy_J_per_K_mol_atoms": {"50 K": 10.1, "100 K": 22.6, "200 K": 38.3, "298 K": 47.9, "600 K": 65.2, "1000 K": 77.9}, "isochoric_heat_capacity_J_per_K_mol_atoms": {"50 K": 14.3, "100 K": 21.0, "200 K": 23.8, "298 K": 24.4, "600 K": 24.8, "1000 K": 24.9}, "isochoric_specific_heat_at_298_K_J_per_g_K": 0.2, "mean_on_site_force_constant_N_per_m": {"Cs": 26, "Sm": 97, "Zn": 69, "Te": 84}, "rms_displacement_along_one_axis_at_298_K_Å": {"Cs": 0.162, "Sm": 0.118, "Zn": 0.136, "Te": 0.118}, "rms_displacement_along_one_axis_at_0_K_Å": {"Cs": 0.051, "Sm": 0.04, "Zn": 0.052, "Te": 0.041}, "rms_displacement_by_axis_at_298_K_Å": {"Cs": {"a": 0.144, "b": 0.143, "c": 0.194}, "Sm": {"a": 0.103, "b": 0.139, "c": 0.108}, "Zn": {"a": 0.134, "b": 0.15, "c": 0.121}, "Te": {"a": 0.112, "b": 0.125, "c": 0.117}}}, "structure": {"cell": {"a": 4.433, "b": 16.716, "c": 11.788}, "sites": [["Cs", "4c", 0, 0.2567, 0.25], ["Sm", "4a", 0, 0, 0], ["Zn", "4c", 0, 0.5404, 0.25], ["Te", "4c", 0, 0.9417, 0.25], ["Te", "8f", 0, 0.3749, 0.5609]], "relaxed_in": "r²SCAN+rVV10", "starting_structure": "a measured one from the Crystallography Open Database"}, "ground_state": {"method": "r²SCAN+rVV10", "program": "our DFT code", "energy_above_hull_meV_per_atom": 0, "magnetic_order_without_4f_moments": "none"}, "notes_on_the_results": {"notes": ["The zone's boundary is listed only where a wave doubles the cell. The softest mode there has 54% of its kinetic energy on Te and 27% on Sm, and moves the atoms mostly along c.", "The spectrum has no gap wider than 6 cm⁻¹.", "The remaining notes are on the crystal's structure and ground state.", "The ground state's band edges weren't searched for again with spin–orbit coupling, so its gap with that may be too wide."]}, "run_times": {"this_property": ["Our DFT code, r²SCAN+rVV10 single point (12 atoms, 80 k-points): 40 s on 4 vCPUs (AMD EPYC).", "Our DFT code, r²SCAN+rVV10 single point, 55 runs: from 18 s (12 atoms, 80 k-points) to 60 s (24 atoms, 40 k-points) on 16 vCPUs, summing to 36 min.", "Our DFT code, r²SCAN DFPT permittivity and Born charges with their ground state (12 atoms, 48 k-points, 256-point k-mesh for the field's response in a reduced basis): 5.2 min on 16 vCPUs (AMD EPYC).", "phonopy, phonon spectrum and thermal properties from given force constants (12 atoms): 2 s on 4 vCPUs (AMD EPYC).", "phonopy, phonon density of states from given force constants (12 atoms): 2 s on 4 vCPUs (AMD EPYC).", "phonopy, phonon dispersion from given force constants (12 atoms): 2 s on 4 vCPUs (AMD EPYC).", "Together these used 11 vCPU-hours."]}}